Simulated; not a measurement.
{"formula": "KBeScTe3", "space_group": "Cmcm", "property": "effective masses", "method": {"name": "r²SCAN+rVV10 without spin–orbit coupling or phonons, as the bare bands' conductivity masses, averaged over each edge's carriers at 300 K", "program": "The DFT code and BoltzTraP2 26.3.1", "known_error": "In our tests against HSE06 with spin–orbit coupling, r²SCAN's mean masses were 8% off for the electrons of 12 semiconductors and 13% off for the holes of nine, which were mostly too light."}, "notes": ["A carrier's mass is the harmonic mean over directions.", "The distance to the next band is the least at one k-point, among the states within 0.1 eV of the edge.", "Spin–orbit coupling on its heavy atoms can change the masses markedly.", "Coordinates of k are in the reciprocal axes of the conventional cell.", "The remaining notes are on the crystal's structure and ground state.", "Without spin–orbit coupling, a narrow gap in r²SCAN+rVV10 of a compound of Sb, Te, Hg or Tl can be too wide as well as too narrow.", "With spin–orbit coupling a gap in r²SCAN+rVV10 is usually too narrow, so it needn't be nearer the real one than the gap without."], "structure": {"cell": {"a": 4.128, "b": 15.39, "c": 11.056}, "sites": [["K", "4c", 0, 0.2538, 0.25], ["Be", "4c", 0, 0.5367, 0.25], ["Sc", "4a", 0, 0, 0], ["Te", "4c", 0, 0.9381, 0.25], ["Te", "8f", 0, 0.3749, 0.565]], "relaxed_in": "r²SCAN+rVV10", "starting_structure": "a calculated one from the Open Quantum Materials Database"}, "values": {"electron_mass_mₑ": 0.63, "electron_masses_by_direction_mₑ": {"along a": 0.27, "along c": 1.6, "along b": 2.2}, "electron_density_of_states_mass_mₑ": 0.89, "effective_density_of_conduction_states_at_300_K_per_cm3": 2.1e+19, "conduction_bottom_at": "zone-boundary point k = (0, 1, 0)", "distance_to_the_next_conduction_band_eV": 0.14, "hole_mass_mₑ": 0.37, "hole_masses_by_direction_mₑ": {"along a": 0.15, "along c": 1.0, "along b": 2.3}, "hole_density_of_states_mass_mₑ": 0.65, "effective_density_of_valence_states_at_300_K_per_cm3": 1.3e+19, "valence_top_at": "Γ", "distance_to_the_next_valence_band_eV": 0.16}, "ground_state": {"method": "r²SCAN+rVV10", "program": "dft", "energy_above_hull_meV_per_atom": 23, "magnetic_order": "none"}, "run_times": {"this_property": ["r²SCAN+rVV10 single point with band energies, 6 runs (12 atoms, 24 k-points): from 9 s (bands at 42 k-points) to 22 s (bands at 320 k-points) on 16 vCPUs (Intel Xeon), summing to 1.7 min.", "BoltzTraP2, band interpolation and Boltzmann transport (12 atoms, 5 bands, 659 irreducible k-points): 13 s on 4 vCPUs (AMD EPYC).", "Together these used 28 vCPU-minutes."]}}